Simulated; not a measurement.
{"formula": "La2AgAlS5", "space_group": "Cmc2_1", "property": "effective masses", "method": {"name": "r²SCAN without spin–orbit coupling or phonons, as the bare bands' conductivity masses, averaged over each edge's carriers at 300 K", "program": "The DFT code and BoltzTraP2 26.3.1", "known_error": "In our tests against HSE06 with spin–orbit coupling, r²SCAN's mean masses were 8% off for the electrons of 12 semiconductors and 13% off for the holes of nine, which were mostly too light."}, "notes": ["A carrier's mass is the harmonic mean over directions.", "The distance to the next band is the least at one k-point, among the states within 0.1 eV of the edge.", "Coordinates of k are in the reciprocal axes of the conventional cell.", "The remaining notes are on the crystal's structure and ground state.", "r²SCAN puts Cu's and Ag's filled d levels too high, so such a compound's gap is typically 0.6 to 1.1 eV too narrow, and can close."], "structure": {"cell": {"a": 3.964, "b": 17.473, "c": 11.483}, "sites": [["Ag", "4a", 0, 0.2247, 0], ["La", "4a", 0, 0.1217, 0.3403], ["La", "4a", 0, 0.1279, 0.7221], ["Al", "4a", 0, 0.4332, 0.5742], ["S", "4a", 0, 0.0417, 0.9756], ["S", "4a", 0, 0.293, 0.3481], ["S", "4a", 0, 0.3189, 0.6644], ["S", "4a", 0, 0.3673, 0.0259], ["S", "4a", 0, 0.4975, 0.7458]], "relaxed_in": "r²SCAN", "starting_structure": "a calculated one from the Alexandria database"}, "values": {"electron_mass_mₑ": 1.1, "electron_masses_by_direction_mₑ": {"along a": 0.54, "along c": 1.1, "along b": 11}, "electron_density_of_states_mass_mₑ": 1.8, "effective_density_of_conduction_states_at_300_K_per_cm3": 6.1e+19, "conduction_bottom_at": "Γ", "distance_to_the_next_conduction_band_eV": 0.19, "hole_mass_mₑ": 2.0, "hole_masses_by_direction_mₑ": {"along b": 1.1, "along c": 3.1, "along a": 3.6}, "hole_density_of_states_mass_mₑ": 3.5, "effective_density_of_valence_states_at_300_K_per_cm3": 1.6e+20, "valence_top_at": "near k = (0, 1, 0.42)", "distance_to_the_next_valence_band_eV": 0.0}, "ground_state": {"method": "r²SCAN", "program": "dft", "energy_above_hull_meV_per_atom": 48, "magnetic_order": "none"}, "run_times": {"this_property": ["r²SCAN single point with band energies, 6 runs (18 atoms, 24 k-points): from 14 s (bands at 34 k-points) to 1.7 min (bands at 320 k-points) on 16 vCPUs (AMD EPYC), summing to 5.1 min.", "r²SCAN single point with band energies (18 atoms, 24 k-points, bands at 2 k-points): 24 s on 4 vCPUs (AMD EPYC).", "BoltzTraP2, band interpolation and Boltzmann transport (18 atoms, 6 bands, 507 irreducible k-points): 15 s on 4 vCPUs (AMD EPYC).", "Together these used 84 vCPU-minutes."]}}